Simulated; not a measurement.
{"formula": "SrFe(PO4)F2", "space_group": "P2_1/c", "property": "surface energy and band edges", "of": {"face": "(0 0 1)", "termination": "O, with O (out of SrPO) at 0.11 Å, F at 0.69 Å, SrP (out of SrPO) at 0.94 Å and O2F at 1.86 Å beneath it as cut"}, "method": {"name": "r²SCAN+U (U = 2.5 eV on Fe) on a slab, with HSE06 for the band edges that are marked so", "program": "dft", "known_error": "Magnets with a gap are untested, and on ten faces of other crystals ionisation energies were on average 0.8 eV too low in r²SCAN and 0.4 eV off in HSE06, and up to 1.7 and 1.1 too low. No slab in those tests had a U."}, "notes": ["The slab was started in the crystal's magnetic order, and no other was tried at the face.", "The band edges are the crystal's own, and leave out the face's states in the gap.", "The moments are sizes, for each element's outermost atoms, however deep those lie. Each is within a sphere whose radius is about 0.4 of its atom's shortest bond, so a change in that bond at the face changes the value by that alone.", "The cut isn't flat, but goes round some atoms.", "The cut breaks 9.4 Sr–O (2.69 to 2.85 Å), 3.1 Fe–F (2.00 Å), 3.1 Fe–O (1.98 Å) and 3.1 Sr–F (2.55 Å) bonds per nm², for the two new faces together.", "With a U, the d or f electrons at a face may have several states, and no other was sought.", "The slab is bare and stoichiometric. A learned potential (PET-OMat) chose its cut and starting positions, from which r²SCAN+U relaxed it, with its middle held. A reconstruction may have been missed.", "The remaining notes are on the crystal's structure and ground state.", "In our tests on oxides, the gap in r²SCAN with a U missed measured ones by 0.5 eV on average, and was about as often too wide as too narrow.", "r²SCAN+U can choose the wrong magnetic order, or give one to a crystal that really has none."], "caution": "Some of these results are doubtful; see the notes after them.", "structure": {"cell": {"a": 5.212, "b": 12.235, "c": 7.761, "beta": 117.8}, "sites": [["Sr", "4e", 0.1458, 0.2056, 0.6877], ["Fe", "2a", 0, 0, 0], ["Fe", "2d", 0.5, 0, 0.5], ["P", "4e", 0.3691, 0.6153, 0.3044], ["O", "4e", 0.2213, 0.6026, 0.4345], ["O", "4e", 0.2638, 0.7195, 0.1869], ["O", "4e", 0.2964, 0.1224, 0.0566], ["O", "4e", 0.3146, 0.5144, 0.1715], ["F", "4e", 0.1621, 0.5585, 0.7714], ["F", "4e", 0.3304, 0.1454, 0.4473]], "relaxed_in": "r²SCAN+U (U = 2.5 eV on Fe)", "starting_structure": "a measured one from the Crystallography Open Database", "slab": {"atoms": 216, "thickness_A": 20.6, "surface_cell": {"a": 10.42, "b": 12.23, "gamma": 90.0}}}, "values": {"surface_energy_J_per_m2": 0.77, "ionisation_energy_eV": 7.58, "electron_affinity_eV": 5.08, "ionisation_energy_hse06_eV": 8.43, "electron_affinity_hse06_eV": 4.81, "gap_at_face_eV": 1.98, "filled_surface_states_above_valence_top_eV": 0.37, "empty_surface_states_below_conduction_bottom_eV": 0.15, "tensile_surface_stress_averaged_over_directions_N_per_m": 1.7, "outer_atoms_move_out_from_slab_middle_A": {"O": -0.53}, "moment_within_spheres_of_topmost_atoms_μB": {"Fe": 3.94}, "their_moment_within_spheres_in_the_crystal_μB": {"Fe": 4.04}}, "ground_state": {"method": "r²SCAN+U", "program": "dft", "energy_above_hull_meV_per_atom": 0, "magnetic_order": "antiferromagnetic"}, "notes_on_the_results": {"notes": ["Relaxing moves F atoms by up to 1.1 Å, so the values are of a face that has rearranged, and may no longer end as it was cut."]}, "run_times": {"this_property": ["The learned potential PET-OMat, first guess at the structure, which DFT may not use (72 atoms): 18 s on 4 vCPUs (AMD EPYC).", "The learned potential PET-OMat, screening and relaxations of candidate slabs, 7 runs: from 11 s (at most 96 atoms) to 15 min (at most 200 atoms, 4 faces) on 16 vCPUs, summing to 43 min.", "r²SCAN+U relaxation in a fixed cell, 6 runs (spin-polarised, cell with vacuum): from 2.0 min (72 atoms, 6 k-points, 8 steps) to 23 min (216 atoms, 8 k-points, 10 steps) on 16 vCPUs (AMD EPYC), summing to 56 min.", "r²SCAN+U single point, 14 runs (spin-polarised): from 29 s (72 atoms, 12 k-points) to 13 min (216 atoms, 12 k-points, cell with vacuum) on 16 vCPUs, summing to 50 min.", "r²SCAN+U single point with band energies, 4 runs (spin-polarised): from 29 s (72 atoms, 12 k-points, bands at 1 k-point) to 26 min (216 atoms, 12 k-points, bands at 14 k-points, cell with vacuum) on 16 vCPUs (AMD EPYC), summing to 46 min.", "HSE06 single point with band energies (72 atoms, 6 k-points, bands at 1 k-point, spin-polarised): 2.2 min on 32 vCPUs (AMD EPYC).", "HSE06 single point, 2 runs (spin-polarised, cell with vacuum): 4.0 min (72 atoms, 4 k-points) and 9.6 min (144 atoms, 2 k-points) on 16 vCPUs (AMD EPYC).", "HSE06 single point (144 atoms, 6 k-points, spin-polarised, cell with vacuum): 19 min on 32 vCPUs (Intel Xeon).", "Together these used 67 vCPU-hours.", "These runs were for 4 cuts of its faces together."]}}